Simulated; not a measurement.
{"formula": "Sr3ScP3", "space_group": "P2_1/c", "property": "point defect", "of": {"defect": "Sc vacancy"}, "method": {"name": "r²SCAN+rVV10 supercell at one k-point, searched from several starting structures in PBEsol, corrected for its size, and set against HSE06's band edges", "program": "VASP 6.6.1, with our DFT code for the band edges and the permittivity, and pydefect 0.10.1 for the correction", "known_error": "This sort of defect wasn't checked systematically, but donors' levels deeper than 0.1 eV were 0.4 eV from measured ones on average, and anion vacancies' 0.6 eV, and localised holes were up to 0.8 eV too deep; formation energies were 0.5 eV off for Schottky and Frenkel pairs, nearly all in halides, and a like calculation of neutral oxygen vacancies was 0.8 eV off."}, "notes": ["Charges from +3 to −3 were calculated, in a supercell of 56 atoms whose images lie 11.6 Å apart. There, at one mean-value k-point, away from Γ, VASP relaxed 51 defect structures with PBEsol, and then, with r²SCAN+rVV10, the best at each charge that the defect held. A relaxation stops, often at its first step in the second functional, once it is predicted to gain under 4 meV more in the first or 8 meV in the second, and that gain is counted. One that runs out of steps may have up to 50 meV left. The size correction (after Kumagai and Oba) uses a static permittivity of 13.9 to 14.9 by axis.", "At a charge of −1 or above, the vacancy's holes can bond the anions around it in many ways. So further starting structures brought those anions together, or moved one towards the empty site. The most promising new structures, if any, were also relaxed in r²SCAN+rVV10, and count where it finds them clearly lower. A still lower one isn't ruled out.", "The remaining notes are on the crystal's structure and ground state.", "The gap in r²SCAN+rVV10 is typically 20 to 30% too narrow, by our tests."], "caution": "Some of these results are doubtful; see the notes after them.", "values": {"host_band_gap_eV": 2.35, "stable_charges": [3, 1, -2, -3], "transition_levels": [{"charges": "+3/+1", "above_valence_band_eV": 0.92, "below_conduction_band_eV": 1.43}, {"charges": "+1/-2", "above_valence_band_eV": 1.28, "below_conduction_band_eV": 1.07}, {"charges": "-2/-3", "above_valence_band_eV": 1.38, "below_conduction_band_eV": 0.97, "kind": "hole localised at the defect"}], "formation_energy_with_fermi_level_at_valence_band_top_eV": {"+3": -0.01, "+2": 1.02, "+1": 1.84, "0": 3.33, "-1": 4.58, "-2": 5.67, "-3": 7.05}, "formation_energy_with_fermi_level_in_mid_gap_eV": 3.01, "growth_for_these_energies": {"favours_the_defect": "most", "chemical_potentials_from_elements_at_0_K_eV": {"Sc": -1.73}, "in_equilibrium_with": ["the phases into which the crystal would decompose, in its place", "solid ScP from the Materials Project", "solid Sr₃P₂ from the Materials Project", "solid Sr₅P₄ (structure by analogy)"]}, "opposite_growth": {"chemical_potentials_from_elements_at_0_K_eV": {"Sc": -0.85}, "in_equilibrium_with": ["the phases into which the crystal would decompose, in its place", "solid ScP from the Materials Project", "solid Sr₃P₂ from the Materials Project", "solid Sr₅P₃ (structure by analogy)"], "adds_to_formation_energy_eV": 0.88}, "unpaired_electrons": {"+3": 0, "+1": 0, "-2": 1, "-3": 0}, "capture_of_a_carrier": {"charge_before": 3, "captures": "electron", "zero_phonon_line_eV": 1.32, "relaxation_energy_eV": null, "mean_phonon_energy_meV": null, "huang_rhys_factor": null, "classical_barrier_to_nonradiative_capture_eV": null, "emission_peak_if_radiative_eV": null, "emission_width_at_300_K_eV": null}}, "structure": {"cell": {"a": 8.717, "b": 7.664, "c": 12.157, "beta": 96.72}, "sites": [["Sr", "4e", 0.0901, 0.1666, 0.1269], ["Sr", "4e", 0.3125, 0.7356, 0.79], ["Sr", "4e", 0.4008, 0.2336, 0.9201], ["Sc", "4e", 0.1716, 0.5882, 0.0486], ["P", "4e", 0.0842, 0.0584, 0.3644], ["P", "4e", 0.2584, 0.6068, 0.5131], ["P", "4e", 0.3805, 0.0766, 0.6636]], "relaxed_in": "r²SCAN+rVV10", "starting_structure": "a calculated one from the Alexandria database"}, "ground_state": {"method": "r²SCAN+rVV10", "program": "our DFT code", "energy_above_hull_meV_per_atom": 33, "magnetic_order": "none"}, "notes_on_the_results": {"notes": ["Aligned by the mean electrostatic potential, HSE06's valence-band top lies 0.25 eV below r²SCAN+rVV10's, and its conduction-band bottom 0.22 eV above r²SCAN+rVV10's, whose gap is 1.89 eV with the supercell's settings. Unless it is said below, a deep level stays put while those edges move, so its depth changes by that edge's shift.", "The level (+3/+1) takes more than one electron at once (negative U), and there the charge +2 lies 0.10 eV higher. The level (+1/−2) takes more than one electron at once (negative U), and there the charge 0 lies 0.22 eV higher and −1 lies 0.19 eV higher. At the level (−2/−3) the hole is localised on a pair of P that were 4.43 Å apart. Its energy is taken from the orbital that it empties, in the distorted cell with that orbital filled, since r²SCAN would spread it out, and moves with the valence-band top from r²SCAN to HSE06.", "At a charge of −3, its 4 nearest P (at first 2.50 to 2.59 Å away) move about 0.2 Å outwards. At a charge of +1, one P atom nearby moves 2.2 Å, into the empty site, and then has 2 P at 2.25 Å. At a charge of +3, one P atom nearby moves 2.5 Å, into the empty site, and then has 3 P at 2.23 to 2.28 Å. At a charge of −2 the defect has the localised hole. It is shared by two P, which close from 4.43 to 4.15 Å and hold 41% and 26% of its orbital.", "At a charge of −1 it or the atoms near it can rearrange, but the best such structure that was found misses being stable by 0.19 eV where it comes nearest: one P atom nearby moves 1.2 Å, and then has 1 P at 2.35 Å, while one other P atom moves 0.7 Å towards the site.", "These energies put the crystal 13 meV per atom above its competing phases of other formulas, which is within the functional's error, so it is taken as level with them, which narrows the chemical potentials' range or fixes them.", "At a charge of +3 the defect can capture an electron from the conduction-band bottom, which frees 1.32 eV. The energy that the atoms then give to phonons is uncertain, since before they move the captured carrier may lie partly in a band, so it isn't given, and nor is what follows from it. Any error in HSE06's gap passes into these energies. This capture is at the level (+3/+2), 1.03 eV above the valence-band top and 1.32 eV below the conduction-band bottom. That isn't among the levels above, since the state at a charge of +2 misses being stable by 0.10 eV where it comes nearest. In that state, with one unpaired electron and 37% of the atoms' spin on three Sr and one P, one P atom nearby moves 2.6 Å, into the empty site, and then has 3 P at 2.24 to 2.33 Å.", "At a charge of +3 it has in effect become P on Sc's site beside a vacancy of P. No barrier to that change was calculated, so a plain vacancy may persist, with other levels. Only the nearest neighbours are listed, so longer bonds may be left out.", "The charge −2 is stable by only 0.07 eV, which is within this method's error, so it may not be stable at all.", "The remaining notes are on the crystal's structure and ground state.", "The crystal lies 33 meV per atom above another structure of this formula, one built by analogy with a form of Sr₃InP₃, in space group Pnma."]}, "run_times": {"this_property": ["Our DFT code, r²SCAN single point (28 atoms, 18 k-points): 25 s on 4 vCPUs (Intel Xeon).", "Our DFT code, r²SCAN single point (28 atoms, 48 k-points): 15 s on 16 vCPUs (AMD EPYC).", "Our DFT code, r²SCAN single point with band energies, 4 runs (28 atoms): from 14 s (18 k-points, bands at 24 k-points) to 28 s (18 k-points, bands at 58 k-points) on 16 vCPUs, summing to 77 s.", "Our DFT code, HSE06 single point with band energies (28 atoms, 12 k-points, bands at 3 k-points): 4.4 min on 32 vCPUs (Intel Xeon).", "Our DFT code, r²SCAN DFPT Γ-point phonons, permittivity and Born charges with their ground state (28 atoms, 18 k-points, further k-points of its own for the field's response): 5.0 min on 16 vCPUs (Intel Xeon).", "pydefect, finite-size charge corrections, 65 runs: 1 to 5 s each on 4 vCPUs, summing to 2.7 min.", "Its runs, timed or not, include those on the perfect crystal, and any on an element, but not those behind its hull of competing phases."]}}